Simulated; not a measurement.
{"formula": "Fe7Pt", "space_group": "Im-3m", "property": "electric field gradients and quadrupole couplings", "method": {"name": "r²SCAN", "program": "dft", "known_error": "In our tests on 74 crystals, none a known magnet or with a U, 83 quadrupole couplings lay typically 10% from the measured ones, but small ones can be far off, and in four salts with nearly degenerate d orbitals Fe's Mössbauer splittings were mostly 1.6 to 3 times too large."}, "notes": ["The gradients are for atoms at rest. Vzz is the tensor's principal value of largest size. A site's number counts its element's sites in the structure's order.", "Spin–orbit coupling is left out, which can move the gradients at and beside Pt. In our tests it moved some heavy elements' by next to nothing, and Bi's in Bi₂Se₃ by over half.", "The gradients are those of the magnetic state, whose order, uneven filling of the orbitals or slight distortion can give a site a gradient or an asymmetry that the structure's symmetry forbids. Where it makes a site's atoms differ, the largest is given.", "The remaining notes are on the crystal's structure and ground state.", "r²SCAN puts the magnetic metals Cr, Fe and Co too low in energy beside many of their compounds, so one that has been made can seem unstable, most of all where that element is among its competing phases.", "r²SCAN can give a metal moments that are too large, or that the real one lacks, and can choose the wrong order."], "structure": {"cell": {"a": 5.827}, "sites": [["Fe", "6b", 0, 0.5, 0.5], ["Fe", "8c", 0.25, 0.25, 0.25], ["Pt", "2a", 0, 0, 0]], "relaxed_in": "r²SCAN", "starting_structure": "a calculated one, made by putting other elements into a structure from the Materials Project or the Crystallography Open Database and relaxing it with the learned potential PET-OMat"}, "values": {"sites": {"Fe1": {"Vzz_1e21_V_per_m2": 2.21, "asymmetry": 0.0, "Vzz_axis": "along ⟨100⟩"}, "Fe2": {"Vzz_1e21_V_per_m2": 1.75, "asymmetry": 0.0, "Vzz_axis": "along ⟨111⟩ (towards a neighbouring Pt)"}, "Pt": {"Vzz_1e21_V_per_m2": 0.0}}}, "ground_state": {"method": "r²SCAN", "program": "dft", "energy_above_hull_meV_per_atom": 9, "magnetic_order": "ferromagnetic"}, "notes_on_the_results": {"notes": ["By Löwdin's projections, Fe1's d orbitals hold 6.79 electrons, and dxy + dx²−y² − (dxz + dyz)/2 − dz² is +0.02, with z along the axis of Vzz; Fe2's d orbitals hold 6.70 electrons, and dxy + dx²−y² − (dxz + dyz)/2 − dz² is +0.20, with z along the axis of Vzz. These counts move charge from anions to cations, so they compare only between sites with like neighbours, and to about 0.03 electron. A positive imbalance makes Vzz more positive, but uneven p orbitals, which aren't counted, often outweigh it.", "The remaining notes are on the crystal's structure and ground state.", "Another structure of this formula, one from our own calculations in space group Cmmm, lies 5 meV per atom below the crystal."]}, "run_times": {"this_property": ["r²SCAN single point with electric field gradients (8 atoms, 16×16×16 k-mesh, spin-polarised): 33 s on 16 vCPUs (Intel Xeon).", "r²SCAN single point with electric field gradients (8 atoms, 13×13×13 k-mesh, spin-polarised): 44 s on 4 vCPUs (AMD EPYC).", "r²SCAN single point (8 atoms, 10×10×10 k-mesh, spin-polarised): 34 s on 4 vCPUs (AMD EPYC).", "Together these used 14 vCPU-minutes."]}}